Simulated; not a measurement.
{"formula": "BaY2Se4", "space_group": "Cmcm", "property": "electronic permittivity and Born charges", "method": {"name": "HSE06 perturbation theory, with the ions held, on the structure from r²SCAN+rVV10", "program": "dft", "known_error": "In our tests of HSE06 on 19 crystals without moments, the electronic permittivity was typically 2% from the measured one, and at worst 35% too low."}, "notes": ["The indices and the reflectance, at normal incidence, hold well below the gap and above the vibrations, and the polarisability is by Clausius and Mossotti's relation. A single permittivity is a mean over directions, and the single index and the reflectance follow from the mean electronic permittivity. The principal indices are listed lowest first, and the birefringence is their spread.", "Tensors have x along a and y in the plane of a and b, and a Born tensor is that of the atom at its site's listed position, with a row for each direction of the field. An element's sites are numbered in the structure's order.", "The structure's stability wasn't tested in HSE06.", "The remaining notes are on the crystal's structure and ground state.", "The gap in r²SCAN+rVV10 is typically 20 to 30% too narrow, by our tests."], "caution": "Some of these results are doubtful; see the notes after them.", "values": {"electronic_permittivity": 6.05, "refractive_index": 2.46, "principal_refractive_indices": [2.447, 2.447, 2.488], "birefringence": 0.041, "reflectance_below_the_gap": 0.178, "electronic_polarisability_Å3_per_formula_unit": 30.2, "electronic_permittivity_tensor": [[6.19, 0, 0], [0, 5.99, 0], [0, 0, 5.99]], "born_charges_e": [{"site": "Ba", "mean": 2.71, "tensor": [[2.62, 0, 0], [0, 2.99, 0], [0, 0, 2.54]]}, {"site": "Y", "mean": 3.82, "tensor": [[4.12, 0, 0], [0, 3.59, 0.34], [0, 0.46, 3.74]]}, {"site": "Se1", "mean": -2.69, "tensor": [[-3.47, 0, 0], [0, -2.8, 0.64], [0, 0.68, -1.81]]}, {"site": "Se2", "mean": -2.67, "tensor": [[-1.65, 0, 0], [0, -2.4, 0], [0, 0, -3.97]]}, {"site": "Se3", "mean": -2.49, "tensor": [[-2.87, 0, 0], [0, -2.49, -0.13], [0, -0.1, -2.12]]}]}, "structure": {"cell": {"a": 4.185, "b": 13.632, "c": 14.139}, "sites": [["Ba", "4c", 0, 0.1102, 0.25], ["Y", "8f", 0, 0.3651, 0.0666], ["Se", "4a", 0, 0, 0], ["Se", "4c", 0, 0.4352, 0.25], ["Se", "8f", 0, 0.2681, 0.6124]], "relaxed_in": "r²SCAN+rVV10", "starting_structure": "a calculated one from the Alexandria database"}, "ground_state": {"method": "r²SCAN+rVV10", "program": "dft", "energy_above_hull_meV_per_atom": 27, "magnetic_order": "none"}, "notes_on_the_results": {"notes": ["Where the gap without exact exchange is narrow or closed, as it is here, HSE06's electronic permittivity can be far off.", "The remaining notes are on the crystal's structure and ground state.", "The crystal lies 27 meV per atom above another structure of this formula, one from the Materials Project in space group Pnma."]}, "run_times": {"this_property": ["HSE06 single point (14 atoms, 12 k-points): 9 s on 16 vCPUs (AMD EPYC).", "HSE06 DFPT permittivity and Born charges with their ground state (14 atoms, 12 k-points, further k-points of its own for the field's response): 6.5 min on 16 vCPUs (Intel Xeon).", "Together these used 1.8 vCPU-hours."]}}